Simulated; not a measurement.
{"formula": "CuAuO2", "space_group": "P6_3/mmc", "property": "plasma frequency and Fermi velocity", "method": {"name": "r²SCAN", "program": "The DFT code and BoltzTraP2 26.3.1", "known_error": "In our tests on 28 metals, its plasma frequencies missed the measured ones by 13% in the median and were mostly too high, most of all in the magnets Fe and FeSn, at 1.7 and 2.6 times the measured."}, "notes": ["BoltzTraP2 interpolated the bands from 480 irreducible k-points. The sums over the Fermi surface are at 300 K, without spin–orbit coupling. The plasma frequency is Drude's, unscreened. All electrons are taken to have one mean free path λ, which isn't calculated. Correlations that make electrons heavier are left out.", "These are the figures of the magnetic order that is given, and can change much with that order.", "The remaining notes are on the crystal's structure and ground state.", "Without a U, r²SCAN can turn an insulating oxide or halide with moments into a metal.", "r²SCAN can give a metal moments that are too large, or that the real one lacks, and can choose the wrong order."], "caution": "The crystal's structure or ground state is in some doubt; see the notes after the results.", "structure": {"cell": {"a": 2.985, "c": 12.142}, "sites": [["Cu", "2a", 0, 0, 0], ["Au", "2c", "1/3", "2/3", 0.25], ["O", "4f", "1/3", "2/3", 0.0836]], "relaxed_in": "r²SCAN", "starting_structure": "a calculated one from the Alexandria database"}, "values": {"plasma_frequency_eV": 3.47, "rms_fermi_velocity_1e5_m_per_s": 4.24, "resistivity_times_mean_free_path_1e-16_ohm_m2": 19.7, "lowest_plasma_frequency_eV": 2.9, "highest_plasma_frequency_eV": 3.73, "resistivity_times_mean_free_path_along_best_axis_1e-16_ohm_m2": 18.4, "resistivity_times_mean_free_path_along_worst_axis_1e-16_ohm_m2": 23.0, "spin_polarisation_of_current_percent": -9}, "ground_state": {"method": "r²SCAN", "program": "dft", "energy_above_hull_meV_per_atom": 0, "magnetic_order": "ferromagnetic", "kind_of_order_is_decided_in_this_method": false}, "notes_on_the_results": {"notes": ["The plasma frequency is 3.73 eV in the ab plane and 2.90 along c, with a root mean square of 3.47.", "The resistivity times λ is 18.4 × 10⁻¹⁶ Ω m² in the ab plane and 23.0 along c, with a harmonic mean of 19.7.", "The mean plasma frequency is 2.35 eV for the majority spin and 2.56 eV for the minority spin, which add in squares. In these sums the two spins have 0.16 and 0.14 states per eV and atom, with root-mean-square velocities of 3.90 and 4.61 × 10⁵ m/s. With one relaxation time, the current's spin polarisation is 9%, in favour of the minority spin.", "The remaining notes are on the crystal's structure and ground state.", "The magnetic order is undecided, since the lowest states are too close to rank with confidence.", "A non-collinear magnetic order, of which none was calculated, is likely to be lower."]}, "run_times": {"this_property": ["r²SCAN single point with band energies, 5 runs (8 atoms, 1,156 k-points, spin-polarised): from 10 s to 24 s (both of those: bands at 320 k-points) on 16 vCPUs, summing to 79 s.", "BoltzTraP2, band interpolation and Boltzmann transport, 3 runs (8 atoms): from 9 s (9 bands, 90 irreducible k-points) to 13 s (9 bands, 480 irreducible k-points) on 4 vCPUs (Intel Xeon), summing to 31 s.", "Together these used 23 vCPU-minutes."]}}